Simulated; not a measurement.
{"formula": "Zr3NbZn2", "space_group": "P4/mmm", "property": "orbital make-up of the electronic states", "method": {"name": "r²SCAN, with Löwdin's projections of the states", "program": "our DFT code", "known_error": "In our tests on 61 crystals, our DFT code and VASP agreed within 0.05 eV on a centre and 1 point on a share nine times in ten, but another choice of orbitals often changes a share by 10 to 60% of itself, and typically moves a centre by 0.1 eV, or by 0.3 for an early metal's d and 0.7 for a metal's p."}, "notes": ["Our DFT code projects the states on free atoms' orbitals, made orthogonal by Löwdin's method, and our own script averages over energy, so counts and shares are approximate.", "A shell's centre is the mean energy of the middle 80% of its filled states, over all its element's atoms, and its marks are the means around their 10% and 90% points. Its count includes its share of the bonds, so a formally empty shell has one too.", "In our tests against measurement (in arXiv:1505.05245 and arXiv:2007.11150), r²SCAN put the d states of Zn and Cd 1.6 to 3.2 eV too high.", "Energies are from the Fermi level, and states are counted down to −17 eV. A shell may have gaps between its marks, so its centre is a mean and needn't be a level. Weight in a distant band can pull a mark far out, and the centre too.", "Densities of states are of both spins, and are converged to about 5%, except beside narrow peaks and in dips. Those at the Fermi level are averaged over about 0.1 eV, so beside a steep edge they take in its tail.", "The rest of the states lies in shells that aren't named, such as most elements' outer s, or in no orbital, as between the atoms. Most metals' empty p shells aren't projected on, so their neighbours' counts and shares take in part of that weight."], "structure": {"cell": {"a": 3.407, "c": 9.883}, "sites": [["Zr", "1a", 0, 0, 0], ["Zr", "2g", 0, 0, 0.3307], ["Nb", "1d", 0.5, 0.5, 0.5], ["Zn", "2h", 0.5, 0.5, 0.1658]], "relaxed_in": "r²SCAN", "starting_structure": "a calculated one from the Alexandria database"}, "values": {"filled_shells": {"Zr 4d": {"electrons_per_atom": 3.3, "centre_eV": -1.46, "lower_mark_eV": -4.0, "upper_mark_eV": -0.3}, "Nb 4d": {"electrons_per_atom": 4.4, "centre_eV": -1.26, "lower_mark_eV": -2.7, "upper_mark_eV": -0.3}, "Zn 3d": {"electrons_per_atom": 9.9, "centre_eV": -7.15, "lower_mark_eV": -7.3, "upper_mark_eV": -7.0}}, "states_at_the_fermi_level_per_eV_per_atom": 0.88, "mean_states_per_eV_per_atom_in_ranges_from_the_fermi_level": {"−1.5 to 0 eV": 1.08, "−0.3 to 0 eV": 1.06, "0 to 0.3 eV": 0.79, "0 to 1.5 eV": 0.65}, "shares_at_the_fermi_level_percent": {"Zr 4d": 55, "Nb 4d": 25, "Zn 3d": 1, "the rest": 19}, "states_at_the_fermi_level_per_eV_per_atom_of_its_element": {"Zr 4d": 0.97, "Nb 4d": 1.34, "Zn 3d": 0.015}}, "ground_state": {"method": "r²SCAN", "program": "our DFT code", "energy_above_hull_meV_per_atom": 44, "magnetic_order": "none"}, "notes_on_the_results": {"notes": ["Within 1.5 eV of the Fermi level the density of states, per eV and atom and averaged over about 0.1 eV, is highest (1.54) at −0.55 eV. It stays above half of that from −1.03 to +0.23 eV. Within 1.5 eV of the Fermi level it is lowest (0.40) at +1.35 eV."]}, "run_times": {"this_property": ["Our DFT code, r²SCAN single point with density of states (6 atoms, 400 k-points, 2,527-point k-mesh for the density of states): 29 s on 4 vCPUs (AMD EPYC)."]}}